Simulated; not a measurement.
{"formula": "FeIr4Zn2Ge", "space_group": "P4/mmm", "property": "optical response and colour of a metal", "method": {"name": "r²SCAN", "program": "dft", "known_error": "In our tests on 21 metals, its reflectance near 633 nm missed the measured one by 4 percentage points in the median, but by 19 to 28 in copper, TiN and AuAl₂, and in an earlier test by 38 in VN."}, "notes": ["The spectrum is that of independent particles, without local fields or spin–orbit coupling. The free electrons' damping isn't calculated, but taken as 0.1 eV. The transitions between bands are smeared by 0.1 eV, and their lifetimes, which would smooth peaks and dips, are left out.", "A reflectance is a flat surface's at normal incidence, and the colour is that of its mirror reflection in daylight. They and ε are means over polarisations. The film is free-standing and has that mean ε, and the sunlight is AM1.5G. The sphere is far smaller than the wavelength, and a value for a range is a mean over photon energy.", "These are the figures of the magnetic order that is given, and can change much with that order. The plasma energy and colour can be far off if the moments are false.", "The lowest plasmon is taken as the first energy at which ε₁ rises through zero with an ε₂ under 2, or under 5 if that zero is sharp. The strongest peak of energy loss can lie far higher. Over 8 eV ε₁ often grazes zero, so the plasmon can be many eV wide, and another zero could have counted. Its energy hasn't been tested against measurement.", "The remaining notes are on the crystal's structure and ground state.", "r²SCAN puts the magnetic metals Cr, Fe and Co too low in energy beside many of their compounds, so one that has been made can seem unstable, most of all where that element is among its competing phases.", "r²SCAN can give a metal moments that are too large, or that the real one lacks, and can choose the wrong order."], "structure": {"cell": {"a": 4.252, "c": 6.007}, "sites": [["Fe", "1a", 0, 0, 0], ["Ir", "4i", 0, 0.5, 0.2536], ["Zn", "1b", 0, 0, 0.5], ["Zn", "1c", 0.5, 0.5, 0], ["Ge", "1d", 0.5, 0.5, 0.5]], "relaxed_in": "r²SCAN", "starting_structure": "a calculated one from the Open Quantum Materials Database"}, "values": {"unscreened_plasma_energy_of_free_electrons_eV": 4.57, "least_unscreened_plasma_energy_over_polarisations_eV": 4.09, "polarisation_of_plasmon_and_onset": "across c", "lowest_plasmon_eV": 20.19, "interband_onset_eV": null, "reflectance_percent": {"450 nm": 51, "550 nm": 51, "633 nm": 51, "650 nm": 52}, "permittivity_at_633_nm": {"ε1": 6.9, "ε2": 22}, "interband_ε2": {"0.5 eV": 15, "0.75 eV": 15, "1 eV": 24, "1.25 eV": 24, "1.5 eV": 26, "2 eV": 22, "3 eV": 20, "5 eV": 7.7}, "colour_CIELAB": {"L*": 77, "a*": 0, "b*": 0, "C*": 0}, "sunlight_absorbed_by_an_opaque_piece_percent": 46, "daylight_through_a_10_nm_film_percent": 20, "width_of_hyperbolic_range_eV": 0.0, "absorption_of_a_small_sphere_in_water_um2_per_um3": {"400 to 700 nm": 11, "700 to 1350 nm": 4.5}, "mean_interband_ε2_from_800_to_2500_nm": 21}, "ground_state": {"method": "r²SCAN", "program": "dft", "energy_above_hull_meV_per_atom": 7, "magnetic_order": "ferromagnetic"}, "notes_on_the_results": {"notes": ["The free electrons' plasma energy is 4.57 eV (4.8 across c and 4.1 along c). The plasmon is given for light polarised across c, where the crystal conducts best. That polarisation's ε₁ first rises through zero at 0.86 eV, but with an ε₂ of 20 that is too damped to count as a plasmon. The lowest zero that is sharp, or has little loss, is the plasmon at 20.19 eV.", "Up to 8 eV, the mean ε₂ of the transitions between bands has a local peak of 27 at 1.5 eV. For light polarised across c, the ε₂ of the transitions between bands is already over 1 at 0.3 eV, the lowest energy that is looked at, so no onset is given. A clear window, in which it stays under 1 just above the plasmon, is looked for only where the plasmon lies under 5 eV.", "At 633 nm, depending on the polarisation, it reflects 52% across c and 49% along c, a contrast of 3 points.", "The absorption of a small sphere of it in water has no strong, clear peak between 0.5 and 5 eV, but rises to 55 μm² per μm³ by 5 eV. The sphere's plasmon needs ε₁ near −3.5 and a small ε₂.", "From 7.57 eV to 7.93 eV, ε₁ is negative for one polarisation and positive for another, and that is the widest of several such stretches. But to count as hyperbolic it has to be larger in size than ε₂ in both, and no such range is 0.05 eV wide. Within that stretch it comes nearest at 7.69 eV, where ε is −0.42 + 7.4i across c and 0.40 + 7.1i along c."]}, "run_times": {"this_property": ["r²SCAN single point with independent-particle optics (8 atoms, 1,024 k-points, 124 bands, k·p interpolation between the k-points, spin-polarised): 4.1 min on 4 vCPUs (AMD EPYC)."]}}